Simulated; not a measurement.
{"formula": "Rb2Hg2PdCl8", "space_group": "C2/m", "property": "Seebeck coefficient against doping and temperature", "of": {"carriers": "electrons"}, "method": {"name": "Boltzmann equation at a constant relaxation time, on HSE06's bands with spin–orbit coupling, as our own script fitted them to its levels and r²SCAN's", "program": "The DFT code and BoltzTraP2 26.3.1", "known_error": "In our only tests with gaps over 1 eV in r²SCAN, on three oxides and TiCoSb, whose gaps reach 2.2 eV, it fell short of all 14 measured coefficients, typically by a third. Our checks add no k-points between the lines that a note describes, so a value can occasionally be off by several times what they show, above all where many bands cross near an edge, as in a supercell."}, "notes": ["Each mass is that of one parabolic band with as many electrons and the same conductivity or Seebeck coefficient.", "While one sign of carrier conducts, the coefficient depends on how the relaxation time changes with energy, and not on its length. The second set of values has scattering in proportion to the density of states, which in doped crystals missed measurements by more, nearly always falling short, and sometimes had the wrong sign.", "The highest power factor is sought among the dopings of 10¹⁷ to 10²¹ per cm³ that give the coefficient the carriers' own sign, and leave the Fermi level within 0.5 eV of the gap.", "Doping only moves the Fermi level in the static crystal's bands, which is crude at 10²¹ per cm³. Phonon drag and polarons are left out, and whether the crystal can be so doped or so heated isn't calculated.", "The remaining notes are on the crystal's structure and ground state.", "In our tests on compounds of Rh, Ir, Pd, Pt or Au with oxygen or a halogen, the gap in r²SCAN+rVV10 was typically 30 to 50% narrower than HSE06's, which may itself be too wide."], "caution": "Some of these results are doubtful; see the notes after them.", "values": {"net_doping_per_cm3": [1e+18, 1e+19, 1e+20, 1e+21], "seebeck_coefficient_microvolt_per_K": {"300 K": [-689, -490, -291, -82], "600 K": [-725, -526, -327, -121], "900 K": [-744, -545, -346, -140]}, "seebeck_coefficient_with_scattering_by_density_of_states_microvolt_per_K": {"300 K": [-705, -507, -311, -107], "600 K": [-751, -552, -353, -147], "900 K": [-767, -568, -369, -161]}, "seebeck_coefficient_by_axis_microvolt_per_K": {"best conducting": {"300 K": [-697, -498, -299, -85], "600 K": [-728, -530, -330, -122], "900 K": [-744, -546, -346, -139]}, "second": {"300 K": [-621, -423, -223, -26], "600 K": [-669, -471, -272, -74], "900 K": [-707, -509, -311, -124]}, "third": {"300 K": [null, null, null, null], "600 K": [null, null, null, null], "900 K": [null, null, null, null]}}, "conductivity_over_relaxation_time_1e18_per_ohm_m_s": {"300 K": [0.012, 0.12, 1.2, 11], "600 K": [0.011, 0.11, 1.1, 10], "900 K": [0.01, 0.1, 1.0, 9.4]}, "conductivity_over_relaxation_time_by_axis_1e18_per_ohm_m_s": {"best conducting": {"300 K": [0.033, 0.33, 3.3, 32], "600 K": [0.031, 0.31, 3.1, 29], "900 K": [0.029, 0.29, 2.9, 27]}, "second": {"300 K": [0.0038, 0.037, 0.34, 1.6], "600 K": [0.002, 0.02, 0.19, 1.2], "900 K": [0.0015, 0.015, 0.14, 1.1]}, "third": {"300 K": [null, null, null, null], "600 K": [null, null, null, null], "900 K": [null, null, null, null]}}, "fermi_level_above_the_conduction_band_bottom_eV": {"300 K": [-0.15, -0.09, -0.03, 0.06], "600 K": [-0.34, -0.22, -0.1, 0.05], "900 K": [-0.54, -0.37, -0.18, 0.03]}, "conductivity_mass_in_electron_masses": {"300 K": [2.3, 2.3, 2.3, 2.5], "600 K": [2.6, 2.6, 2.6, 2.8], "900 K": [2.8, 2.8, 2.8, 3.0]}, "seebeck_mass_in_electron_masses": {"300 K": [4.5, 4.5, 4.4, 2.9], "600 K": [3.0, 3.0, 2.9, 2.3], "900 K": [2.3, 2.3, 2.3, 1.8]}, "highest_power_factor_over_relaxation_time_1e10_W_per_m_K2_s": {"300 K": 14, "600 K": 18, "900 K": 20}, "doping_at_that_power_factor_per_cm3": {"300 K": 3e+20, "600 K": 5e+20, "900 K": 6e+20}, "seebeck_coefficient_at_that_power_factor_microvolt_per_K": {"300 K": -186, "600 K": -191, "900 K": -189}, "gap_of_these_bands_eV": 3.24}, "structure": {"cell": {"a": 11.426, "b": 6.698, "c": 9.665, "beta": 109.36}, "sites": [["Rb", "4i", 0.3969, 0, 0.172], ["Hg", "4i", 0.1335, 0, 0.4015], ["Pd", "2a", 0, 0, 0], ["Cl", "4i", 0.0844, 0, 0.6937], ["Cl", "4i", 0.3503, 0, 0.5051], ["Cl", "8j", 0.1341, 0.2412, 0.1361]], "relaxed_in": "r²SCAN+rVV10", "starting_structure": "a calculated one from the Materials Project"}, "ground_state": {"method": "r²SCAN+rVV10", "program": "dft", "energy_above_hull_meV_per_atom": 0, "magnetic_order": "none"}, "notes_on_the_results": {"notes": ["The bands are r²SCAN's, corrected by a fit to HSE06's own levels at 48 k-points. Near the edges the fit misses a point that is left out of it by about 13 meV, on average.", "The bands have a gap of 3.24 eV, against a gap of 1.90 eV in r²SCAN with spin–orbit coupling.", "Within 0.3 eV of their bottom, the conduction bands have minima at a point near k = (0, 0.47, 0.5) (2 valleys). Here k is in the reciprocal axes of the conventional cell. Valleys with a barrier of under 15 meV between them count as one. Where two bands cross, the interpolation can make the crossing look like a valley.", "The sums count the calculated bands' states within 1.2 eV of the band edges, with BoltzTraP2's limit on the Fermi function's argument (fd._FD_XMAX) set to 60. For the second set, our script finds the mean squared velocity at each energy in bins of 0.005 meV, on up to eight randomly shifted k-meshes.", "BoltzTraP2 interpolated the bands from 627 k-points that symmetry leaves distinct, and misses further points near the edges by about 1 meV. The crystal's lattice planes lie up to 9.1 Å apart, so each k-point near a band edge was put on a line of 16 across the zone, at right angles to those planes. As a check, the sums were repeated with lines of half as many, and with a Fourier series that is smoother from one line to the next, each time with other random shifts. That changes the given tables of Seebeck coefficients and conductivities by 5% or less, with a coefficient's size taken as at least 86 μV/K and at most 500. Any that it changes by over 5%, or doesn't give, is null, as is an axis's coefficient wherever its conductivity is. So is any mass or power factor that rests on one, or itself changes by over 10%, or whose best doping isn't settled. The values along an axis are null wherever it conducts under 2% as well as the best, since the fit's errors of a few meV can exceed the bands' own dispersion along it.", "The values without an axis are for grains of all orientations side by side. In so low a symmetry the axes are the conductivity's principal ones, which are found anew at each doping and temperature. It can conduct under 5% as well along the second and along the third as it does at best, so the coefficient there is of little use."]}, "run_times": {"this_property": ["r²SCAN single point, 2 runs (13 atoms): 17 s (30 k-points) and 27 s (120 k-points) on 4 vCPUs.", "r²SCAN single point with band energies, 2 runs (13 atoms, 30 k-points): 8 s (bands at 53 k-points) and 13 s (bands at 77 k-points) on 16 vCPUs (AMD EPYC).", "r²SCAN single point with band energies (13 atoms, 30 k-points, bands at 15 k-points): 22 s on 4 vCPUs (AMD EPYC).", "r²SCAN+SOC single point with band energies, 4 runs (13 atoms, 30 k-points): from 13 s (bands at 6 k-points) to 44 s (bands at 103 k-points) on 16 vCPUs, summing to 1.7 min.", "Gaussian-process model of a hybrid's correction to the bands, 4 runs: 1 to 2 s each on 4 vCPUs (Intel Xeon), summing to 5 s.", "HSE06+SOC single point with band energies, 3 runs (13 atoms, 15 k-points, light settings): from 98 s (bands at 12 k-points) to 2.5 min (bands at 18 k-points) on 16 vCPUs, summing to 5.9 min.", "r²SCAN+SOC single point with band energies, 5 runs (13 atoms, 30 k-points): from 60 s to 6.7 min (both of those: bands at 101 k-points) on 16 vCPUs (Intel Xeon), summing to 22 min.", "BoltzTraP2, band interpolation and Boltzmann transport, 3 runs (13 atoms, 10 bands): from 16 s (319 irreducible k-points) to 19 s (627 irreducible k-points) on 4 vCPUs (AMD EPYC), summing to 52 s.", "BoltzTraP2, band interpolation and search for valleys (13 atoms, 10 bands, 130 irreducible k-points): 3 s on 4 vCPUs (AMD EPYC).", "Together these used 8.0 vCPU-hours."]}}